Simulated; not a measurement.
{"formula": "Y2ScSi2", "space_group": "P4/mbm", "property": "magnetic moments under pressure", "method": {"name": "r²SCAN, from cells of slightly less and more volume with the shape and atoms relaxed, at 0 K", "program": "dft", "known_error": "In our tests of r²SCAN on three strongly magnetic metals, the net moment's fall with pressure was within 12% of the measured one in two of them, but three times too small in YFe₂, and in 29 crystals whose d ln m/d ln V was 1 or more, another meta-GGA found no magnetic order in half, and typically differed by a factor of two in the rest."}, "caution": "The crystal's structure or ground state is in some doubt; see the notes after the results.", "values": {"log_moment_slope_with_log_volume": 0.8, "hydrostatic_bulk_modulus_GPa": 85.9}, "structure": {"cell": {"a": 7.253, "c": 4.243}, "sites": [["Y", "4g", 0.176, 0.676, 0], ["Sc", "2b", 0, 0, 0.5], ["Si", "4h", 0.3797, 0.8797, 0.5]], "relaxed_in": "r²SCAN", "starting_structure": "a calculated one from the Open Quantum Materials Database"}, "ground_state": {"method": "r²SCAN", "program": "dft", "energy_above_hull_meV_per_atom": 0, "magnetic_order": "ferromagnetic", "kind_of_order_is_decided_in_this_method": false}, "notes_on_the_results": {"notes": ["With 2% less and more volume (steps of 0.02 in ln V), and the shape and atoms relaxed, in the same magnetic order, the pressure changes by +1.79 and −1.65 GPa, which is a bulk modulus of 85.9 GPa. Each 1% of volume changes a by 0.32% and c by 0.36%.", "The integral of the spin density's size, which is 0.13 μB per atom, changes by −1.60% when squeezed and by +1.59% when stretched, so d ln m/d ln V is 0.80. The net moment changes by −0.010 and +0.009 μB per formula unit.", "The remaining notes are on the crystal's structure and ground state.", "The magnetic order is undecided, since a rougher run with opposed spins, which are slight within the atomic spheres, ended near or below parallel spins and wasn't followed up. DFT often gives a metal weak moments that the real one lacks, so this one's may not be real."]}, "run_times": {"this_property": ["r²SCAN relaxation in a fixed cell, 5 runs (10 atoms, 384 k-points, spin-polarised): from 16 s (1 step) to 21 s (3 steps) on 16 vCPUs (AMD EPYC), summing to 91 s."]}}